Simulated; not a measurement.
{"formula": "La2PtAl3", "space_group": "P6_3/mmc", "property": "plasma frequency and Fermi velocity", "method": {"name": "r²SCAN", "program": "The DFT code and BoltzTraP2 26.3.1", "known_error": "In our tests on 28 metals, its plasma frequencies missed the measured ones by 13% in the median and were mostly too high, most of all in the magnets Fe and FeSn, at 1.7 and 2.6 times the measured."}, "notes": ["BoltzTraP2 interpolated the bands from 2944 irreducible k-points. The sums over the Fermi surface are at 300 K, without spin–orbit coupling. The plasma frequency is Drude's, unscreened. All electrons are taken to have one mean free path λ, which isn't calculated. Correlations that make electrons heavier are left out."], "values": {"plasma_frequency_eV": 3.45, "rms_fermi_velocity_1e5_m_per_s": 3.89, "resistivity_times_mean_free_path_1e-16_ohm_m2": 17.4, "lowest_plasma_frequency_eV": 3.07, "highest_plasma_frequency_eV": 4.1, "resistivity_times_mean_free_path_along_best_axis_1e-16_ohm_m2": 11.9, "resistivity_times_mean_free_path_along_worst_axis_1e-16_ohm_m2": 22.7}, "structure": {"cell": {"a": 5.87, "c": 8.569}, "sites": [["La", "4f", "1/3", "2/3", 0.0694], ["Pt", "2a", 0, 0, 0], ["Al", "6h", 0.8428, 0.6856, 0.25]], "relaxed_in": "r²SCAN", "starting_structure": "a calculated one from the Alexandria database"}, "ground_state": {"method": "r²SCAN", "program": "dft", "energy_above_hull_meV_per_atom": 32, "magnetic_order": "none"}, "notes_on_the_results": {"notes": ["The plasma frequency is 3.07 eV in the ab plane and 4.10 along c, with a root mean square of 3.45. On their own k-mesh, these sums have 0.64 states per eV and atom at the Fermi level.", "The resistivity times λ is 22.7 × 10⁻¹⁶ Ω m² in the ab plane and 11.9 along c, with a harmonic mean of 17.4."]}, "run_times": {"this_property": ["r²SCAN single point with band energies (12 atoms, 245 k-points, bands at 40 k-points): 19 s on 4 vCPUs (AMD EPYC).", "r²SCAN single point with band energies, 11 runs (12 atoms, 245 k-points): from 8 s (bands at 80 k-points) to 46 s (bands at 1,152 k-points) on 16 vCPUs (AMD EPYC), summing to 4.1 min.", "BoltzTraP2, band interpolation and Boltzmann transport, 6 runs (12 atoms, 8 bands): from 4 s (40 irreducible k-points) to 1.9 min (2,944 irreducible k-points) on 4 vCPUs (AMD EPYC), summing to 2.5 min.", "Together these used 77 vCPU-minutes."]}}